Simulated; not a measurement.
{"formula": "La3Si3Cl2", "space_group": "C2/m", "property": "surface energy and work function", "of": {"face": "(0 0 1)", "termination": "Si, with Cl at 0.81 Å beneath it as cut"}, "method": {"name": "r²SCAN+rVV10 on a slab", "program": "dft", "known_error": "In our r²SCAN tests, work functions were 0.2 eV too low on average and up to 0.7 (37 faces of 16 crystals), and five elements' mean surface energies within 21% of measurement; compounds' are untested."}, "notes": ["The surface stress is rough: in our test on one face of a metal, it went from 0.8 to 1.9 N/m with the mesh and the thickness.", "The cut breaks 10.4 La–Si (3.15 Å), 5.2 La–Cl (3.01 Å), 5.2 La–La (3.97 Å) and 2.6 Si–Si (2.43 Å) bonds per nm², for the two new faces together.", "The slab is bare and stoichiometric. A learned potential (PET-OMat) chose its cut and starting positions, from which r²SCAN+rVV10 relaxed it. A reconstruction may have been missed, and no other thickness was tried."], "structure": {"cell": {"a": 18.078, "b": 4.248, "c": 10.621, "beta": 97.96}, "sites": [["La", "4i", 0.0359, 0, 0.3305], ["La", "4i", 0.1167, 0, 0.9908], ["La", "4i", 0.1806, 0, 0.6483], ["Si", "4i", 0.4116, 0, 0.2229], ["Si", "4i", 0.4356, 0, 0.4491], ["Si", "4i", 0.4814, 0, 0.8886], ["Cl", "4i", 0.2032, 0, 0.3724], ["Cl", "4i", 0.2735, 0, 0.892]], "relaxed_in": "r²SCAN+rVV10", "starting_structure": "a calculated one from the Materials Project", "slab": {"atoms": 16, "thickness_A": 10.5, "surface_cell": {"a": 4.25, "b": 9.29, "gamma": 103.2}}}, "values": {"surface_energy_J_per_m2": 0.78, "work_function_eV": 3.77, "tensile_surface_stress_averaged_over_directions_N_per_m": 1.5, "outer_atoms_move_out_from_slab_middle_A": {"Si": -0.1}}, "ground_state": {"method": "r²SCAN+rVV10", "program": "dft", "energy_above_hull_meV_per_atom": 0, "magnetic_order": "none"}, "run_times": {"this_property": ["The learned potential PET-OMat, first guess at the structure, which DFT may not use (16 atoms): 13 s on 4 vCPUs (AMD EPYC).", "The learned potential PET-OMat, screening and relaxations of candidate slabs, 3 runs (at most 112 atoms): from 31 s (1 face) to 4.3 min (16 faces) on 16 vCPUs (AMD EPYC), summing to 5.8 min.", "r²SCAN+rVV10 relaxation in a fixed cell, 4 runs (cell with vacuum): from 29 s (16 atoms, 36 k-points, 5 steps) to 3.5 min (80 atoms, 9 k-points, 8 steps) on 16 vCPUs (Intel Xeon), summing to 8.4 min.", "r²SCAN+rVV10 single point, 7 runs: from 42 s (16 atoms, 78 k-points, cell with vacuum) to 6.8 min (80 atoms, 20 k-points, cell with vacuum) on 16 vCPUs (Intel Xeon), summing to 16 min.", "r²SCAN+rVV10 single point with band energies (16 atoms, 78 k-points, bands at 24 k-points, cell with vacuum): 50 s on 16 vCPUs (Intel Xeon).", "Together these used 8.3 vCPU-hours.", "These runs were for 4 cuts of its faces together."]}}